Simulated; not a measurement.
{"series": "Quadrupole couplings: perfect cells of amorphous In–Ga–Zn oxide (In:Ga:Zn = 4:2:3)", "what_changes": "the cell, or the atom", "about": "These values are gathered from the members' own records, and the series may have further members that aren't given here. A pair of members is compared in the methods that have both. The methods disagree on it if two put it in opposite orders, each by more than any stated margin, and it's otherwise too close to tell if one is within that margin. Signs are counted likewise. A percentage is null where the mean size is within the margin. Agreement between methods doesn't show that they're right.", "quantities": [{"quantity": "the mean size of ¹¹⁵In's C_Q over a cell's atoms, in MHz", "methods_and_checks": ["Plane-wave PAW DFT in VASP 6.6.1, with the potentials In_d, Ga_d_GW, Zn, O and H, at 450 eV, in a periodic amorphous cell of about 72 metal atoms, made self-consistent at the one k-point (¼, ¼, ¼). Each run begins with a rough one in PBEsol, which in a charged cell gives a BRMIX warning, as it starts from neutral atoms. Every run is a single point at a structure that r²SCAN relaxed in our DFT code, in a cell that a learned potential had quenched. r²SCAN and LAK are meta-GGAs, and HSE06 is a screened hybrid. A quadrupole coupling, as NMR sees it, is C_Q = eQV_zz/h, where V_zz is the largest principal value in size of the electric field gradient at the nucleus, with the atoms at rest and no spin. η is that tensor's asymmetry, from 0 to 1, and near 1 the sign of C_Q means little. Q is 2.85783 for ²H, −25.58 for ¹⁷O, 772 for ¹¹⁵In, 107 for ⁷¹Ga and 122 for ⁶⁷Zn, in mb (Pyykkö, Mol. Phys. 116, 1328, 2018), the last good to 8%. The cores are frozen, so their polarisation is left out. Semicore r²SCAN frees the s and p shells under the metals' d shells, with their _sv_GW potentials at 520 eV. In, Ga and Zn count as bonded to O within 2.65, 2.35 and 2.5 Å, and to H within 2.45, 2.2 and 2.25, and H to O within 1.3. Against PySCF's r²SCAN with all electrons in 11 small molecules, the gradients at In, Ga and Zn were on average 10 to 12% too small with the usual potentials, and 2 to 4% with semicore ones, which free the next s and p shells. With either they were about 4% too small at O, and 3% too large at H. In four cells of amorphous InGaZnO₄, semicore potentials raised In's by 10%, Ga's by 9% and Zn's by 4%. No value here is corrected for that. In five defects' cells with the usual potentials, a cutoff of 600 eV or four k-points moved an element's in r²SCAN by under 1% on average. No larger cell was tried, and no second code has repeated a film. Against seven measured couplings of Zn, Ga and O in crystalline oxides and hydroxides, r²SCAN's median miss was 20%, which misses our bar of 15%, LAK's 20% and HSE06's 18%. r²SCAN's were 20 to 26% too small at three Ga, 43% at the one Zn, and up to 17% too large at three O. With semicore potentials, which we tried afterwards, its median miss was 18%. We found none at In or H, or in a film."], "members": [{"member": "cell 1", "r²SCAN": 194.0, "LAK": 193.0, "HSE06": 205.0, "semicore r²SCAN": 212.0}, {"member": "cell 2", "r²SCAN": 204.0, "LAK": 202.0, "HSE06": 215.0, "semicore r²SCAN": 223.0}, {"member": "cell 3", "r²SCAN": 198.0, "LAK": 196.0, "HSE06": 210.0, "semicore r²SCAN": 219.0}, {"member": "cell 4", "r²SCAN": 209.0, "LAK": 207.0, "HSE06": 221.0, "semicore r²SCAN": 226.0}, {"member": "cell 5", "r²SCAN": 199.0, "LAK": 197.0, "HSE06": 210.0, "semicore r²SCAN": 216.0}, {"member": "cell 6", "r²SCAN": 182.0, "LAK": 180.0, "HSE06": 192.0, "semicore r²SCAN": 200.0}], "agreement": {"margin": 2.0, "all methods": {"on_each_member's_sign": {"agree": 6, "disagree": 0}, "on_each_pair's_order": {"agree": 14, "disagree": 0, "too_close_to_tell": 1}}, "LAK against r²SCAN": {"on_each_member's_sign": {"agree": 6, "disagree": 0}, "on_each_pair's_order": {"agree": 14, "disagree": 0, "too_close_to_tell": 1}, "mean_difference": -1.83, "mean_absolute_difference_as_percent_of_the_mean_size": 0.9, "mean_absolute_difference_in_changes_between_members_as_percent_of_their_mean_size": 3.0}, "HSE06 against r²SCAN": {"on_each_member's_sign": {"agree": 6, "disagree": 0}, "on_each_pair's_order": {"agree": 14, "disagree": 0, "too_close_to_tell": 1}, "mean_difference": 11.2, "mean_absolute_difference_as_percent_of_the_mean_size": 5.6, "mean_absolute_difference_in_changes_between_members_as_percent_of_their_mean_size": 7.8}, "semicore r²SCAN against r²SCAN": {"on_each_member's_sign": {"agree": 6, "disagree": 0}, "on_each_pair's_order": {"agree": 14, "disagree": 0, "too_close_to_tell": 1}, "mean_difference": 18.3, "mean_absolute_difference_as_percent_of_the_mean_size": 9.3, "mean_absolute_difference_in_changes_between_members_as_percent_of_their_mean_size": 15.7}}}, {"quantity": "the mean size of ⁷¹Ga's C_Q over a cell's atoms, in MHz", "methods_and_checks": ["Plane-wave PAW DFT in VASP 6.6.1, with the potentials In_d, Ga_d_GW, Zn, O and H, at 450 eV, in a periodic amorphous cell of about 72 metal atoms, made self-consistent at the one k-point (¼, ¼, ¼). Each run begins with a rough one in PBEsol, which in a charged cell gives a BRMIX warning, as it starts from neutral atoms. Every run is a single point at a structure that r²SCAN relaxed in our DFT code, in a cell that a learned potential had quenched. r²SCAN and LAK are meta-GGAs, and HSE06 is a screened hybrid. A quadrupole coupling, as NMR sees it, is C_Q = eQV_zz/h, where V_zz is the largest principal value in size of the electric field gradient at the nucleus, with the atoms at rest and no spin. η is that tensor's asymmetry, from 0 to 1, and near 1 the sign of C_Q means little. Q is 2.85783 for ²H, −25.58 for ¹⁷O, 772 for ¹¹⁵In, 107 for ⁷¹Ga and 122 for ⁶⁷Zn, in mb (Pyykkö, Mol. Phys. 116, 1328, 2018), the last good to 8%. The cores are frozen, so their polarisation is left out. Semicore r²SCAN frees the s and p shells under the metals' d shells, with their _sv_GW potentials at 520 eV. In, Ga and Zn count as bonded to O within 2.65, 2.35 and 2.5 Å, and to H within 2.45, 2.2 and 2.25, and H to O within 1.3. Against PySCF's r²SCAN with all electrons in 11 small molecules, the gradients at In, Ga and Zn were on average 10 to 12% too small with the usual potentials, and 2 to 4% with semicore ones, which free the next s and p shells. With either they were about 4% too small at O, and 3% too large at H. In four cells of amorphous InGaZnO₄, semicore potentials raised In's by 10%, Ga's by 9% and Zn's by 4%. No value here is corrected for that. In five defects' cells with the usual potentials, a cutoff of 600 eV or four k-points moved an element's in r²SCAN by under 1% on average. No larger cell was tried, and no second code has repeated a film. Against seven measured couplings of Zn, Ga and O in crystalline oxides and hydroxides, r²SCAN's median miss was 20%, which misses our bar of 15%, LAK's 20% and HSE06's 18%. r²SCAN's were 20 to 26% too small at three Ga, 43% at the one Zn, and up to 17% too large at three O. With semicore potentials, which we tried afterwards, its median miss was 18%. We found none at In or H, or in a film."], "members": [{"member": "cell 1", "r²SCAN": 13.9, "LAK": 13.9, "HSE06": 14.4, "semicore r²SCAN": 15.1}, {"member": "cell 2", "r²SCAN": 15.4, "LAK": 15.4, "HSE06": 15.9, "semicore r²SCAN": 16.7}, {"member": "cell 3", "r²SCAN": 15.2, "LAK": 15.3, "HSE06": 15.9, "semicore r²SCAN": 16.8}, {"member": "cell 4", "r²SCAN": 17.7, "LAK": 17.7, "HSE06": 18.3, "semicore r²SCAN": 19.4}, {"member": "cell 5", "r²SCAN": 14.5, "LAK": 14.5, "HSE06": 15.1, "semicore r²SCAN": 15.9}, {"member": "cell 6", "r²SCAN": 15.9, "LAK": 16.0, "HSE06": 16.6, "semicore r²SCAN": 17.3}], "agreement": {"margin": 0.2, "all methods": {"on_each_member's_sign": {"agree": 6, "disagree": 0}, "on_each_pair's_order": {"agree": 14, "disagree": 0, "too_close_to_tell": 1}}, "LAK against r²SCAN": {"on_each_member's_sign": {"agree": 6, "disagree": 0}, "on_each_pair's_order": {"agree": 14, "disagree": 0, "too_close_to_tell": 1}, "mean_difference": 0.0333, "mean_absolute_difference_as_percent_of_the_mean_size": 0.2, "mean_absolute_difference_in_changes_between_members_as_percent_of_their_mean_size": 3.4}, "HSE06 against r²SCAN": {"on_each_member's_sign": {"agree": 6, "disagree": 0}, "on_each_pair's_order": {"agree": 14, "disagree": 0, "too_close_to_tell": 1}, "mean_difference": 0.6, "mean_absolute_difference_as_percent_of_the_mean_size": 3.9, "mean_absolute_difference_in_changes_between_members_as_percent_of_their_mean_size": 6.8}, "semicore r²SCAN against r²SCAN": {"on_each_member's_sign": {"agree": 6, "disagree": 0}, "on_each_pair's_order": {"agree": 14, "disagree": 0, "too_close_to_tell": 1}, "mean_difference": 1.43, "mean_absolute_difference_as_percent_of_the_mean_size": 9.3, "mean_absolute_difference_in_changes_between_members_as_percent_of_their_mean_size": 14.5}}}, {"quantity": "the mean size of ⁶⁷Zn's C_Q over a cell's atoms, in MHz", "methods_and_checks": ["Plane-wave PAW DFT in VASP 6.6.1, with the potentials In_d, Ga_d_GW, Zn, O and H, at 450 eV, in a periodic amorphous cell of about 72 metal atoms, made self-consistent at the one k-point (¼, ¼, ¼). Each run begins with a rough one in PBEsol, which in a charged cell gives a BRMIX warning, as it starts from neutral atoms. Every run is a single point at a structure that r²SCAN relaxed in our DFT code, in a cell that a learned potential had quenched. r²SCAN and LAK are meta-GGAs, and HSE06 is a screened hybrid. A quadrupole coupling, as NMR sees it, is C_Q = eQV_zz/h, where V_zz is the largest principal value in size of the electric field gradient at the nucleus, with the atoms at rest and no spin. η is that tensor's asymmetry, from 0 to 1, and near 1 the sign of C_Q means little. Q is 2.85783 for ²H, −25.58 for ¹⁷O, 772 for ¹¹⁵In, 107 for ⁷¹Ga and 122 for ⁶⁷Zn, in mb (Pyykkö, Mol. Phys. 116, 1328, 2018), the last good to 8%. The cores are frozen, so their polarisation is left out. Semicore r²SCAN frees the s and p shells under the metals' d shells, with their _sv_GW potentials at 520 eV. In, Ga and Zn count as bonded to O within 2.65, 2.35 and 2.5 Å, and to H within 2.45, 2.2 and 2.25, and H to O within 1.3. Against PySCF's r²SCAN with all electrons in 11 small molecules, the gradients at In, Ga and Zn were on average 10 to 12% too small with the usual potentials, and 2 to 4% with semicore ones, which free the next s and p shells. With either they were about 4% too small at O, and 3% too large at H. In four cells of amorphous InGaZnO₄, semicore potentials raised In's by 10%, Ga's by 9% and Zn's by 4%. No value here is corrected for that. In five defects' cells with the usual potentials, a cutoff of 600 eV or four k-points moved an element's in r²SCAN by under 1% on average. No larger cell was tried, and no second code has repeated a film. Against seven measured couplings of Zn, Ga and O in crystalline oxides and hydroxides, r²SCAN's median miss was 20%, which misses our bar of 15%, LAK's 20% and HSE06's 18%. r²SCAN's were 20 to 26% too small at three Ga, 43% at the one Zn, and up to 17% too large at three O. With semicore potentials, which we tried afterwards, its median miss was 18%. We found none at In or H, or in a film."], "members": [{"member": "cell 1", "r²SCAN": 19.5, "LAK": 19.9, "HSE06": 20.1, "semicore r²SCAN": 20.0}, {"member": "cell 2", "r²SCAN": 19.8, "LAK": 20.1, "HSE06": 20.3, "semicore r²SCAN": 20.3}, {"member": "cell 3", "r²SCAN": 23.9, "LAK": 24.3, "HSE06": 24.5, "semicore r²SCAN": 24.7}, {"member": "cell 4", "r²SCAN": 22.7, "LAK": 23.1, "HSE06": 23.3, "semicore r²SCAN": 23.4}, {"member": "cell 5", "r²SCAN": 20.6, "LAK": 21.0, "HSE06": 21.4, "semicore r²SCAN": 21.5}, {"member": "cell 6", "r²SCAN": 22.8, "LAK": 23.2, "HSE06": 23.4, "semicore r²SCAN": 23.5}], "agreement": {"margin": 0.2, "all methods": {"on_each_member's_sign": {"agree": 6, "disagree": 0}, "on_each_pair's_order": {"agree": 13, "disagree": 0, "too_close_to_tell": 2}}, "LAK against r²SCAN": {"on_each_member's_sign": {"agree": 6, "disagree": 0}, "on_each_pair's_order": {"agree": 13, "disagree": 0, "too_close_to_tell": 2}, "mean_difference": 0.383, "mean_absolute_difference_as_percent_of_the_mean_size": 1.8, "mean_absolute_difference_in_changes_between_members_as_percent_of_their_mean_size": 1.5}, "HSE06 against r²SCAN": {"on_each_member's_sign": {"agree": 6, "disagree": 0}, "on_each_pair's_order": {"agree": 13, "disagree": 0, "too_close_to_tell": 2}, "mean_difference": 0.617, "mean_absolute_difference_as_percent_of_the_mean_size": 2.9, "mean_absolute_difference_in_changes_between_members_as_percent_of_their_mean_size": 4.5}, "semicore r²SCAN against r²SCAN": {"on_each_member's_sign": {"agree": 6, "disagree": 0}, "on_each_pair's_order": {"agree": 14, "disagree": 0, "too_close_to_tell": 1}, "mean_difference": 0.683, "mean_absolute_difference_as_percent_of_the_mean_size": 3.2, "mean_absolute_difference_in_changes_between_members_as_percent_of_their_mean_size": 8.8}}}, {"quantity": "the mean size of ¹⁷O's C_Q over a cell's atoms, in MHz", "methods_and_checks": ["Plane-wave PAW DFT in VASP 6.6.1, with the potentials In_d, Ga_d_GW, Zn, O and H, at 450 eV, in a periodic amorphous cell of about 72 metal atoms, made self-consistent at the one k-point (¼, ¼, ¼). Each run begins with a rough one in PBEsol, which in a charged cell gives a BRMIX warning, as it starts from neutral atoms. Every run is a single point at a structure that r²SCAN relaxed in our DFT code, in a cell that a learned potential had quenched. r²SCAN and LAK are meta-GGAs, and HSE06 is a screened hybrid. A quadrupole coupling, as NMR sees it, is C_Q = eQV_zz/h, where V_zz is the largest principal value in size of the electric field gradient at the nucleus, with the atoms at rest and no spin. η is that tensor's asymmetry, from 0 to 1, and near 1 the sign of C_Q means little. Q is 2.85783 for ²H, −25.58 for ¹⁷O, 772 for ¹¹⁵In, 107 for ⁷¹Ga and 122 for ⁶⁷Zn, in mb (Pyykkö, Mol. Phys. 116, 1328, 2018), the last good to 8%. The cores are frozen, so their polarisation is left out. Semicore r²SCAN frees the s and p shells under the metals' d shells, with their _sv_GW potentials at 520 eV. In, Ga and Zn count as bonded to O within 2.65, 2.35 and 2.5 Å, and to H within 2.45, 2.2 and 2.25, and H to O within 1.3. Against PySCF's r²SCAN with all electrons in 11 small molecules, the gradients at In, Ga and Zn were on average 10 to 12% too small with the usual potentials, and 2 to 4% with semicore ones, which free the next s and p shells. With either they were about 4% too small at O, and 3% too large at H. In four cells of amorphous InGaZnO₄, semicore potentials raised In's by 10%, Ga's by 9% and Zn's by 4%. No value here is corrected for that. In five defects' cells with the usual potentials, a cutoff of 600 eV or four k-points moved an element's in r²SCAN by under 1% on average. No larger cell was tried, and no second code has repeated a film. Against seven measured couplings of Zn, Ga and O in crystalline oxides and hydroxides, r²SCAN's median miss was 20%, which misses our bar of 15%, LAK's 20% and HSE06's 18%. r²SCAN's were 20 to 26% too small at three Ga, 43% at the one Zn, and up to 17% too large at three O. With semicore potentials, which we tried afterwards, its median miss was 18%. We found none at In or H, or in a film."], "members": [{"member": "cell 1", "r²SCAN": 3.32, "LAK": 3.13, "HSE06": 3.46, "semicore r²SCAN": 3.32}, {"member": "cell 2", "r²SCAN": 3.61, "LAK": 3.38, "HSE06": 3.77, "semicore r²SCAN": 3.61}, {"member": "cell 3", "r²SCAN": 3.49, "LAK": 3.25, "HSE06": 3.66, "semicore r²SCAN": 3.49}, {"member": "cell 4", "r²SCAN": 3.32, "LAK": 3.11, "HSE06": 3.47, "semicore r²SCAN": 3.32}, {"member": "cell 5", "r²SCAN": 3.37, "LAK": 3.16, "HSE06": 3.52, "semicore r²SCAN": 3.37}, {"member": "cell 6", "r²SCAN": 3.5, "LAK": 3.26, "HSE06": 3.66, "semicore r²SCAN": 3.49}], "agreement": {"margin": 0.02, "all methods": {"on_each_member's_sign": {"agree": 6, "disagree": 0}, "on_each_pair's_order": {"agree": 13, "disagree": 0, "too_close_to_tell": 2}}, "LAK against r²SCAN": {"on_each_member's_sign": {"agree": 6, "disagree": 0}, "on_each_pair's_order": {"agree": 13, "disagree": 0, "too_close_to_tell": 2}, "mean_difference": -0.22, "mean_absolute_difference_as_percent_of_the_mean_size": 6.4, "mean_absolute_difference_in_changes_between_members_as_percent_of_their_mean_size": 17.1}, "HSE06 against r²SCAN": {"on_each_member's_sign": {"agree": 6, "disagree": 0}, "on_each_pair's_order": {"agree": 13, "disagree": 0, "too_close_to_tell": 2}, "mean_difference": 0.155, "mean_absolute_difference_as_percent_of_the_mean_size": 4.5, "mean_absolute_difference_in_changes_between_members_as_percent_of_their_mean_size": 9.0}, "semicore r²SCAN against r²SCAN": {"on_each_member's_sign": {"agree": 6, "disagree": 0}, "on_each_pair's_order": {"agree": 13, "disagree": 0, "too_close_to_tell": 2}, "mean_difference": -0.00167, "mean_absolute_difference_as_percent_of_the_mean_size": 0.0, "mean_absolute_difference_in_changes_between_members_as_percent_of_their_mean_size": 2.4}}}]}